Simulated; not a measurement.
{"formula": "Ca2PdAuAl4", "space_group": "Amm2", "property": "relaxed structure and formation energy", "method": {"name": "r²SCAN", "program": "our DFT code", "known_error": "On alloys and other crystals with few anions or none in our tests, it missed measured formation enthalpies by 0.05 eV per atom and volumes by 1.5% on average. Its competing phases and elements may have used any of our builds. Put on one zero, their energies agreed within 0.13 meV per atom in nine of ten, but about one magnetic run in fifty ended in another state."}, "notes": ["A learned potential took the relaxation's first steps, and DFT finished it. No distortion of lower symmetry was looked for, except any that an order of spins or orbitals brings, so the crystal may be unstable against one.", "The values with spin–orbit coupling rest on a further run, with no atom moved. All the others leave it out. In our tests on six compounds, our DFT code and VASP differed by 0.01 eV per atom on average in the coupling's effect on the formation energy.", "The hull is built from a list of measured and predicted phases of these elements, in the same method. Most of those were relaxed by a learned potential and then loosely by DFT, which in a few left the potential's cell as it was.", "In our tests the cohesive energies of 22 transition metals missed by 0.4 eV per atom on average, and a compound carries its elements' errors in proportion.", "The states at the Fermi level are averaged over about 0.1 eV.", "A label such as Ca1 counts that element's sites, in the structure's order.", "Our list of phases has no other structure of this formula, so none was compared."], "structure": {"cell": {"a": 7.216, "b": 4.262, "c": 10.458}, "sites": [["Ca", "2a", 0, 0, 0], ["Ca", "2b", 0.5, 0, 0.1233], ["Pd", "2a", 0, 0, 0.2766], ["Au", "2b", 0.5, 0, 0.8429], ["Al", "4c", 0.1896, 0, 0.7152], ["Al", "4c", 0.3021, 0, 0.4048]], "relaxed_in": "r²SCAN", "before_relaxation": {"source": "a calculated one from the Open Quantum Materials Database", "space_group": "Amm2", "cell": {"a": 7.228, "b": 4.308, "c": 10.364}, "sites": [["Ca", "2a", 0, 0, 0], ["Ca", "2b", 0.5, 0, 0.1299], ["Pd", "2a", 0, 0, 0.279], ["Au", "2b", 0.5, 0, 0.8472], ["Al", "4c", 0.1898, 0, 0.7128], ["Al", "4c", 0.301, 0, 0.414]]}}, "values": {"formation_energy_eV_per_atom": -0.66, "energy_above_hull_meV_per_atom": 23, "cohesive_energy_eV_per_atom": 3.92, "band_gap_eV": 0.0, "states_at_fermi_level_per_eV_per_atom": 0.36, "unenhanced_sommerfeld_coefficient_mJ_per_K2_per_mol_of_atoms": 0.86, "density_g_per_cm3": 5.08, "volume_Å3_per_atom": 20.1, "magnetic_order": "none", "formation_energy_with_spin_orbit_eV_per_atom": -0.674, "band_gap_with_spin_orbit_eV": 0.0, "states_at_fermi_level_with_spin_orbit_per_eV_per_atom": 0.37, "dimensions_of_bonding": 3, "is_polar": true, "nearest_neighbours_Å": {"Pd–Al": 2.56, "Au–Al": 2.61, "Ca–Pd": 2.89, "Ca–Au": 2.93}, "neighbours": {"Ca1": "3 Pd (1 at 2.89 and 2 at 3.16 Å) and 10 Al (4 at 3.21, 2 at 3.28 and 4 at 3.39 Å)", "Ca2": "3 Au (1 at 2.93 and 2 at 3.13 Å) and 10 Al (4 at 3.24, 2 at 3.27 and 4 at 3.44 Å)", "Pd": "6 Al (2 at 2.56 and 4 at 2.61 Å) and 3 Ca (1 at 2.89 and 2 at 3.16 Å)", "Au": "6 Al (2 at 2.61 and 4 at 2.65 Å) and 3 Ca (1 at 2.93 and 2 at 3.13 Å)", "Al1": "1 Au at 2.61 Å, 2 Pd at 2.61 Å, 4 Al (1 at 2.74, 2 at 3.02 and 1 at 3.35 Å) and 5 Ca (2 at 3.24, 1 at 3.28 and 2 at 3.39 Å)", "Al2": "1 Pd at 2.56 Å, 2 Au at 2.65 Å, 4 Al (1 at 2.86, 2 at 3.02 and 1 at 3.35 Å) and 5 Ca (2 at 3.21, 1 at 3.27 and 2 at 3.44 Å)"}, "shortest_distances_of_other_pairs_Å": {"Ca–Ca": 3.83}, "lowest_mixture_of_other_formulas": [{"formula": "Ca2Pd3Al9", "space_group": "Cmcm", "share_of_atoms": 0.438, "formation_energy_eV_per_atom": -0.659, "structure_is_by_analogy": true}, {"formula": "CaAuAl", "space_group": "Pnma", "share_of_atoms": 0.375, "formation_energy_eV_per_atom": -0.752, "structure_is_from": "the Materials Project"}, {"formula": "Ca2PdAl3", "space_group": "P6_3/mmc", "share_of_atoms": 0.188, "formation_energy_eV_per_atom": -0.598, "structure_is_from": "Alexandria"}], "energy_above_that_mixture_meV_per_atom": 23}, "notes_on_the_results": {"notes": ["The formation energy is relative to fcc Ca, fcc Pd (ferromagnetic in r²SCAN, unlike the real metal; the moments lower that metal by about 10 meV per Pd atom), fcc Au and fcc Al.", "No moments survive from a start with parallel spins."]}, "run_times": {"relaxation_and_ground_state": ["The learned potential PET-MAD, first guess at the structure, which DFT may not use (8 atoms): 12 s on 4 vCPUs (Intel Xeon).", "Our DFT code, r²SCAN single point, 4 runs (8 atoms): from 13 s (240 k-points, light settings) to 27 s (576 k-points) on 4 vCPUs (AMD EPYC), summing to 80 s.", "Our DFT code, r²SCAN relaxation, 2 runs (8 atoms): 12 s (240 k-points, 6 steps) and 14 s (576 k-points, 4 steps) on 16 vCPUs (AMD EPYC).", "Our DFT code, r²SCAN single point with band energies (8 atoms, 288 k-points, bands at 244 k-points): 12 s on 16 vCPUs (AMD EPYC).", "Our DFT code, r²SCAN single point with density of states (8 atoms, 108 k-points, 864-point k-mesh for the density of states): 29 s on 4 vCPUs (AMD EPYC).", "Our DFT code, r²SCAN+SOC single point with density of states (8 atoms, 108 k-points, 864-point k-mesh for the density of states): 25 s on 16 vCPUs (AMD EPYC).", "Together these used 25 vCPU-minutes."]}}